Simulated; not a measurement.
{"formula": "(NH4)2Cu(PO3F)2·2H2O", "space_group": "C2/m", "property": "electronic permittivity and Born charges", "method": {"name": "HSE06 perturbation theory, with the ions held, on the structure from r²SCAN+rVV10, in its magnetic order and averaged over that order's domains", "program": "dft", "known_error": "In our tests of HSE06 on 15 magnetic insulators, beside four in which it gave no value or didn't finish, the electronic permittivity was typically 6% from the measured one, and no crystal's mean error was much over 10%, except in two compounds of Eu, whose values were 20 and 51% too high, but no tested crystal was molecular or hydrogen-bonded or was made of layers or chains."}, "notes": ["The indices and the reflectance, at normal incidence, hold well below the gap and above the vibrations, and the polarisability is by Clausius and Mossotti's relation. A single permittivity is a mean over directions, and the single index and the reflectance follow from the mean electronic permittivity. The principal indices are listed lowest first, and the birefringence is their spread.", "Tensors have x along a and y in the plane of a and b, and a Born tensor is that of the atom at its site's listed position, with a row for each direction of the field. An element's sites are numbered in the structure's order.", "The remaining notes are on the crystal's structure and ground state.", "r²SCAN binds monovalent Cu in oxides too weakly against divalent Cu and the metal, by about 0.1 eV for each Cu atom in our test against measurement. So it makes Cu₂O unstable against CuO and Cu, though the real one is stable.", "Without a U, the gap in r²SCAN+rVV10 of a compound with moments on an open d shell can be several times too narrow.", "r²SCAN+rVV10 can choose the wrong magnetic order, or give one to a crystal that really has none."], "caution": "Some of these results are doubtful; see the notes after them.", "structure": {"cell": {"a": 13.264, "b": 5.172, "c": 7.395, "beta": 114.7}, "sites": [["N", "4i", 0.3324, 0, 0.2268], ["H", "4i", 0.2474, 0, 0.1773], ["H", "4i", 0.3688, 0, 0.3815], ["H", "8j", 0.0235, 0.1508, 0.3566], ["H", "8j", 0.1427, 0.3413, 0.8262], ["Cu", "2a", 0, 0, 0], ["P", "4i", 0.3672, 0, 0.7745], ["O", "4i", 0.0219, 0, 0.7058], ["O", "4i", 0.4289, 0, 0.6431], ["O", "8j", 0.1202, 0.2575, 0.1021], ["F", "4i", 0.2391, 0, 0.627]], "relaxed_in": "r²SCAN+rVV10", "starting_structure": "a measured one from the Crystallography Open Database"}, "values": {"electronic_permittivity": 2.35, "refractive_index": 1.53, "principal_refractive_indices": [1.503, 1.525, 1.574], "birefringence": 0.072, "reflectance_below_the_gap": 0.044, "electronic_polarisability_Å3_per_formula_unit": 17.1, "electronic_permittivity_tensor": [[2.27, 0, -0.02], [0, 2.48, 0], [-0.02, 0, 2.32]], "born_charges_e": [{"site": "N", "mean": -0.64, "tensor": [[-0.67, 0, 0.07], [0, -0.41, 0], [0.03, 0, -0.83]]}, {"site": "H1", "mean": 0.53, "tensor": [[0.82, 0, 0.18], [0, 0.52, 0], [0.15, 0, 0.26]]}, {"site": "H2", "mean": 0.6, "tensor": [[0.28, 0, -0.13], [0, 0.25, 0], [-0.03, 0, 1.26]]}, {"site": "H3", "mean": 0.54, "tensor": [[0.41, 0.21, -0.06], [0.18, 0.83, 0.03], [-0.08, -0.01, 0.39]]}, {"site": "H4", "mean": 0.42, "tensor": [[0.46, 0.12, -0.12], [0.08, 0.4, -0.02], [-0.11, -0.06, 0.41]]}, {"site": "Cu", "mean": 2.11, "tensor": [[1.78, 0, 0.17], [0, 2.62, 0], [0.29, 0, 1.93]]}, {"site": "P", "mean": 3.3, "tensor": [[2.88, 0, 0], [0, 3.72, 0], [-0.35, 0, 3.29]]}, {"site": "O1", "mean": -1.07, "tensor": [[-0.86, 0, 0.2], [0, -1.35, 0], [0.28, 0, -1.0]]}, {"site": "O2", "mean": -1.59, "tensor": [[-1.49, 0, 0.49], [0, -1.49, 0], [0.52, 0, -1.78]]}, {"site": "O3", "mean": -1.58, "tensor": [[-1.19, -0.04, -0.02], [-0.01, -2.18, -0.59], [0.07, -0.51, -1.37]]}, {"site": "F", "mean": -0.96, "tensor": [[-1.19, 0, -0.53], [0, -0.67, 0], [-0.5, 0, -1.02]]}]}, "ground_state": {"method": "r²SCAN+rVV10", "program": "dft", "energy_above_hull_meV_per_atom": 12, "magnetic_order": "antiferromagnetic"}, "notes_on_the_results": {"notes": ["Where the gap without exact exchange is narrow or closed, as it is here, HSE06's electronic permittivity can be far off.", "The structure's stability wasn't tested in HSE06. In r²SCAN+rVV10 a vibration at Γ is imaginary, at 127i cm⁻¹."]}, "run_times": {"this_property": ["HSE06 single point (54 atoms, 3×3×3 k-mesh, spin-polarised): 65 s on 16 vCPUs (AMD EPYC).", "HSE06 DFPT permittivity and Born charges with their ground state (54 atoms, 3×3×3 k-mesh, further k-points of its own for the field's response, spin-polarised): 27 min on 32 vCPUs (Intel Xeon).", "Together these used 15 vCPU-hours."]}}